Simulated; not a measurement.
{"material": "PtSn₂ with Fe on 1 of 7 Pt sites and Al on 6 of 14 Sn sites", "family": "alloyed compounds of solder joints and wire bonds", "design": {"compound": "PtSn2", "pad_additive": "Fe", "pad_percent": 10, "solder_additive": "Al", "solder_percent": 40}, "formula": "Pt6FeSn8Al6", "started_from": "a measured structure of the plain compound (Durussel et al., Journal of Alloys and Compounds 215, 175, 1994; Crystallography Open Database 1539835)", "space_group_of_that_start": "Fm-3m", "method": "r²SCAN, at 0 K, with the cell and atoms relaxed and without spin–orbit coupling", "check_against_measurements": {"summary": "For plain compounds the change of volume passed its check against diffraction, where differences between two missed by 1.6 percentage points (root mean square, 106 crystals), or 2.1 for those of Fe and Co (19). So did an additive's effect on it in alloys without Fe or Co, missing by 0.8 in 10 series. The heat was compared with calorimetry on 52 crystals, and on 11 additions, whose effects it missed by 3.7 kJ for each mole of atoms, against a bar of 2.5, and the energy above rivals is unchecked.", "properties": {"change of volume": {"bar": "missed, with an error in an additive's effect of 1.01 percentage points in alloys with Fe or Co, the only ones that missed, against a bar of 1 and 1.7 for predicting no change", "least_change_taken_as_resolved": "2.2 percentage points"}, "heat of reaction": {"bar": "missed, with an error in a change of 11 kJ for each mole of atoms, against a bar of 8 and 27 for predicting no change", "least_change_taken_as_resolved": "11.1 kJ/mol of atoms"}}}, "warnings": "The compound is in the lowest of the ordered structures that were tried, which isn't always the one that is known, and it may form only when hot or under pressure. Most measured compounds of Cu, Ni, Fe and Co give out more heat than is calculated, so a positive heat needn't mean that one doesn't form. The rivals are the elements and a list of binary compounds, calculated in the same way, with no solid solutions or ternary compounds. Phonons aren't tested.", "volume_change_on_forming_from_the_solid_elements_percent": -0.07, "heat_of_formation_kJ_per_mole_of_atoms": -58.17, "energy_above_its_rivals_kJ_per_mole_of_atoms": 6.34, "rivals_lowest_mixture_by_shares_of_the_atoms": {"Fe": 0.048, "Pt2Al3": 0.476, "PtSn4": 0.476}, "largest_move_of_an_atom_on_relaxing_angstrom": 0.16, "largest_strain_of_the_cells_shape_percent": 0.0, "passes_the_test_of_stability": false, "test_of_stability": "On relaxing, no atom moves by over 0.6 Å and the cell's shape strains by at most 12%. The crystal also lies at most 5 kJ for each mole of atoms above its rivals, or, if the compound without additives already lies above its own rivals, at most 5 kJ more than that.", "volume_cubic_angstrom_per_atom": 19.961, "density_g_per_cm3": 9.261, "structure_before_relaxing": {"cell_angstrom": [[5.7765, 3.335, 3.5653], [-5.7765, 3.335, 3.5653], [0.0, -6.6701, 3.5653]], "symbols": ["Fe", "Sn", "Sn", "Pt", "Al", "Sn", "Pt", "Al", "Sn", "Pt", "Sn", "Al", "Pt", "Sn", "Al", "Pt", "Sn", "Sn", "Pt", "Al", "Al"], "fractional_positions": [[-0.0, -0.0, -0.0], [0.32143, 0.03571, 0.89286], [0.96429, 0.10714, 0.67857], [0.14286, 0.57143, 0.28571], [0.46429, 0.60714, 0.17857], [0.10714, 0.67857, 0.96429], [0.28571, 0.14286, 0.57143], [0.60714, 0.17857, 0.46429], [0.25, 0.25, 0.25], [0.57143, 0.28571, 0.14286], [0.89286, 0.32143, 0.03571], [0.53571, 0.39286, 0.82143], [0.42857, 0.71429, 0.85714], [0.75, 0.75, 0.75], [0.39286, 0.82143, 0.53571], [0.71429, 0.85714, 0.42857], [0.03571, 0.89286, 0.32143], [0.67857, 0.96429, 0.10714], [0.85714, 0.42857, 0.71429], [0.17857, 0.46429, 0.60714], [0.82143, 0.53571, 0.39286]]}, "structure_after_relaxing": {"cell_angstrom": [[5.8099, 3.3544, 3.5849], [-5.8099, 3.3544, 3.5849], [-0.0, -6.7087, 3.5849]], "symbols": ["Fe", "Sn", "Sn", "Pt", "Al", "Sn", "Pt", "Al", "Sn", "Pt", "Sn", "Al", "Pt", "Sn", "Al", "Pt", "Sn", "Sn", "Pt", "Al", "Al"], "fractional_positions": [[0.0, 0.0, -0.0], [0.32507, 0.03472, 0.88875], [0.96528, 0.11125, 0.67493], [0.14904, 0.57461, 0.30692], [0.46802, 0.60648, 0.18538], [0.11125, 0.67493, 0.96528], [0.30692, 0.14904, 0.57461], [0.60648, 0.18538, 0.46802], [0.25437, 0.25437, 0.25437], [0.57461, 0.30692, 0.14904], [0.88875, 0.32507, 0.03472], [0.53198, 0.39352, 0.81462], [0.42539, 0.69308, 0.85096], [0.74563, 0.74563, 0.74563], [0.39352, 0.81462, 0.53198], [0.69308, 0.85096, 0.42539], [0.03472, 0.88875, 0.32507], [0.67493, 0.96528, 0.11125], [0.85096, 0.42539, 0.69308], [0.18538, 0.46802, 0.60648], [0.81462, 0.53198, 0.39352]]}, "additives_sites": "One ordered arrangement, the lowest that the learned potential PET-MAD found on relaxing candidates. It also gave the starting volume.", "moments_from_a_parallel_start_bohr_magnetons": [2.45, -0.01, -0.01, -0.01, 0.0, -0.01, -0.01, 0.0, -0.01, -0.01, -0.01, 0.0, -0.01, -0.01, 0.0, -0.01, -0.01, -0.01, -0.01, 0.0, 0.0], "run_times": ["search of arrangements with the learned potential PET-MAD (21 atoms): 81 s on 16 vCPUs (AMD EPYC).", "r²SCAN relaxation of the cell, 4 runs (21 atoms): 120 to 1,112 s each on 16 vCPUs (AMD EPYC, Intel Xeon)."]}